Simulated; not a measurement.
{"formula": "K3MnCrO8", "space_group": "R3m", "property": "point defect", "of": {"defect": "Mn on Cr's site"}, "method": {"name": "r²SCAN supercell at one k-point, searched from several starting structures in PBEsol, corrected for its size, and set against HSE06's band edges", "program": "VASP 6.6.1, with our DFT code for the band edges and the permittivity, and pydefect 0.10.1 for the correction"}, "notes": ["Charges from +1 to −1 were calculated, in a supercell of 52 atoms whose images lie 9.7 Å apart. There, at one mean-value k-point, away from Γ, VASP relaxed 13 defect structures with PBEsol, and then, with r²SCAN, the best at each charge that the defect held. A relaxation stops, often at its first step in the second functional, once it is predicted to gain under 4 meV more in the first or 8 meV in the second, and that gain is counted. One that runs out of steps may have up to 50 meV left. The size correction (after Kumagai and Oba) uses a static permittivity of 5.7 to 8.5 by axis.", "Where Mn has a partly filled d or f shell, its levels are less sure, since r²SCAN misplaces such a shell.", "Only the nearest neighbours are listed, so longer bonds may be left out."], "caution": "Some of these results are doubtful; see the notes after them.", "structure": {"cell": {"a": 5.755, "c": 21.16}, "sites": [["K", "3a", 0, 0, 0], ["K", "3a", 0, 0, 0.1935], ["K", "3a", 0, 0, 0.4054], ["Mn", "3a", 0, 0, 0.6066], ["Cr", "3a", 0, 0, 0.7921], ["O", "3a", 0, 0, 0.5316], ["O", "3a", 0, 0, 0.8696], ["O", "9b", 0.1547, 0.8453, 0.7653], ["O", "9b", 0.1821, 0.8179, 0.2984]], "relaxed_in": "r²SCAN", "starting_structure": "a calculated one from the Materials Project"}, "values": {"host_band_gap_eV": 2.05, "stable_charges": [1, 0], "further_charges_may_be_stable": true, "transition_levels": [{"charges": "+1/0", "above_valence_band_eV": null, "below_conduction_band_eV": null}], "formation_energy_with_fermi_level_at_valence_band_top_eV": {"+1": -1.51, "0": null}, "formation_energy_with_fermi_level_in_mid_gap_eV": null, "growth_for_these_energies": {"chemical_potentials_from_elements_at_0_K_eV": {"Mn": -6.05, "Cr": -8.14}, "in_equilibrium_with": ["the phases into which the crystal would decompose, in its place", "solid K₂CrO₄ from the Materials Project", "solid KMn₈O₁₆ from the Materials Project", "solid K₃Mn₂O₈ from the Materials Project"]}, "unpaired_electrons": {"+1": 0, "0": 1}}, "ground_state": {"method": "r²SCAN", "program": "our DFT code", "energy_above_hull_meV_per_atom": 8, "magnetic_order": "none"}, "notes_on_the_results": {"notes": ["Aligned by the mean electrostatic potential, HSE06's valence-band top lies 0.64 eV below r²SCAN's, and its conduction-band bottom 0.37 eV above r²SCAN's, whose gap is 1.04 eV with the supercell's settings. Unless it is said below, a deep level stays put while those edges move, so its depth changes by that edge's shift.", "It isn't known whether the defect can turn negative.", "At a charge of +1, it has 4 O at 1.60 Å, where Cr had 4 O at 1.64 Å. At a charge of 0 the defect has the localised electron. 58% of its orbital is on one Mn, with 37% in all on four O nearby. The Mn's 4 bonds to O, of 1.60 Å, lengthen by 0.03 Å. Farther out, three K at 3.58 Å move most, by 0.15 Å inwards.", "By these energies the crystal can't form from O₂ at 1000 K and 1 bar (−1.10 eV for O), so, of the growths that its competing phases allow, the one that needs the least of that gas is taken, whether or not it is the best. These energies put the crystal 6 meV per atom above its competing phases of other formulas, which is within the functional's error, so it is taken as level with them, which narrows the chemical potentials' range or fixes them.", "The following capture's numbers are only for information, and aren't settled, since the energy of one of its two charges isn't. At a charge of 0 the defect can capture a hole from the valence-band top, which frees 0.75 eV. The atoms then move, by 2.5 amu^½ Å in mass-weighted distance, and give 0.58 eV to phonons, so the emission peaks at 0.18 eV. Of that relaxation, 0.29 eV is the correction for the cell's size, mostly for the ions' polarisation beyond it. The motion and its forces are only those within the cell. By the forces that set off that motion, the phonons' mean energy is 71 meV, and so the Huang–Rhys factor is 8.1. That makes the band 0.48 eV wide at half its height in the cold, and 0.51 eV at 300 K. The two states' parabolas cross 0.01 eV up, which is the classical barrier to capture without light. Any error in HSE06's gap passes into these energies.", "At a charge of 0 the electron settles deeply on Mn, whose empty d levels r²SCAN may put far too low, so that charge's energy and levels aren't settled.", "These numbers aren't settled, and are only for information. With the Fermi level at the valence-band top, the formation energy came out at −0.75 eV at a charge of 0. A localised carrier's energy is from an orbital of the distorted cell without it, and moves with its band edge from r²SCAN to HSE06. Counted from the valence-band top, the runs put the level (+1/0) at 0.75 eV. In mid-gap the formation energy came out at −0.75 eV.", "With the Fermi level less than 1.51 eV above the valence-band top its energy is below zero, so it would form until it had pushed the Fermi level back.", "The remaining notes are on the crystal's structure and ground state.", "At its size, the gap in r²SCAN is typically 20 to 40% too narrow, by our tests, and can be under half the real one."], "on_the_method": {"known_error": "This sort of defect wasn't checked systematically, but donors' levels deeper than 0.1 eV were 0.4 eV from measured ones on average, and anion vacancies' 0.6 eV; formation energies were 0.5 eV off for Schottky and Frenkel pairs, nearly all in halides, and a like calculation of neutral oxygen vacancies was 0.8 eV off."}}, "run_times": {"this_property": ["Our DFT code, r²SCAN single point (13 atoms, 4×4×4 k-mesh): 12 s on 4 vCPUs (Intel Xeon).", "Our DFT code, HSE06 single point with band energies (13 atoms, 108 k-points, bands at 2 k-points): 93 s on 16 vCPUs (Intel Xeon).", "Our DFT code, r²SCAN single point with band energies (13 atoms, 108 k-points, bands at 4 k-points): 18 s on 4 vCPUs (Intel Xeon).", "Our DFT code, r²SCAN DFPT Γ-point phonons, permittivity and Born charges with their ground state (13 atoms, 128 k-points, further k-points of its own for the field's response): 52 s on 16 vCPUs (AMD EPYC).", "pydefect, finite-size charge corrections, 19 runs: 2 to 3 s each on 4 vCPUs (Intel Xeon), summing to 42 s.", "Its runs, timed or not, include those on the perfect crystal, and any on an element, but not those behind its hull of competing phases."]}}